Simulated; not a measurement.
{"formula": "Bi2PdO4", "space_group": "P4/ncc", "property": "quasiparticle band gap", "method": {"name": "G₀W₀ from HSE06 with the DFT code's correction for the incomplete basis, without phonons or spin–orbit coupling, but for the values that name the coupling", "program": "The DFT code, with the basis correction from", "known_error": "In our tests on 16 compounds of Ru, Pd, Os or Pt, G₀W₀ from HSE06 with the basis correction and the self-energy's diagonal alone missed 11 measured band gaps by 0.3 eV on average (by 53% in the median) and by 0.7 at worst, and was too wide in 10 and too narrow in 1. It lay from 0.14 eV above to 1.04 eV above the 5 measured optical gaps, which excitons can lower, and differed from them by 27% in the median. Spin–orbit coupling was included in 3 of those tests. No compound in those tests contains O, or has a measured gap over 2 eV, so the error may be larger here. In our tests on nine simple compounds of Tl, Pb or Bi, with an extrapolated basis, G₀W₀ from r²SCAN was 0.3 eV too wide on average with spin–orbit coupling, and a start from HSE06 adds about 0.25 eV."}, "notes": ["For the gap with spin–orbit coupling, each band edge is moved as the coupling moves it in r²SCAN.", "Coordinates of k are in the reciprocal axes of the conventional cell."], "caution": "The crystal's structure or ground state is in some doubt; see the notes after the results.", "structure": {"origin_choice": 2, "cell": {"a": 8.654, "c": 5.948}, "sites": [["Bi", "8f", 0.0787, 0.9213, 0.25], ["Pd", "4c", 0.25, 0.25, 0.0811], ["O", "16g", 0.0432, 0.1406, 0.0879]], "relaxed_in": "r²SCAN", "starting_structure": "a measured one from the Crystallography Open Database"}, "values": {"band_gap_eV": 1.98, "gap_type": "indirect", "valence_top_at": "X", "conduction_bottom_at": "near k = (0, 0, 0.42)", "least_direct_gap_eV": 2.65, "least_direct_gap_at": "near k = (0.03, 0.03, 0.13)", "numerical_error_eV": 0.26, "quasiparticle_weight_at_valence_top": 0.78, "quasiparticle_weight_at_conduction_bottom": 0.81, "gap_between_the_same_states_in_HSE06_eV": 1.46, "gap_between_the_same_states_with_bare_exchange_eV": 9.0, "band_gap_with_spin_orbit_eV": 1.97, "least_direct_gap_with_spin_orbit_eV": 2.63}, "ground_state": {"method": "r²SCAN", "program": "dft", "energy_above_hull_meV_per_atom": 0, "band_gap_eV": 0.26, "band_gap_with_spin_orbit_eV": 0.25, "magnetic_order": "none"}, "notes_on_the_results": {"notes": ["On 32 k-points, with the screening and the empty bands cut off at 100 eV, G₀W₀'s gap is an unconverged 1.54 eV between the final edge states. Extrapolating the mesh, from 16 and 32 points, changes that by 0.00 eV. The DFT code's own correction for the incomplete basis, taken from two further runs on that finer mesh, one without it and one with it and with the program's own choice of bands and screening cutoff, changes it by +0.44 eV. An edge lies between the mesh's points, where the correction is interpolated. The numerical error is about ±0.26 eV, mostly from the basis. The basis's share of that error isn't measured for this crystal, but is taken as 40% of the correction, and at least 0.25 eV.", "The compact d levels of Pd converge very slowly with the basis in GW, so where they form a band edge, the gap rests on the DFT code's correction for that basis, and may be off by a few tenths of an eV. Its accuracy isn't established for Pd, where the error may be larger.", "Spin–orbit coupling changes r²SCAN's gap by under 0.02 eV.", "With the coupling, r²SCAN's least direct gap is 0.78 eV. Its bands are taken not to be inverted, since the states on the gap's two sides don't exchange their weights on the elements.", "As is usual, this G₀W₀ takes only the self-energy's diagonal, and linearises the quasiparticle equation. The weights Z are from the runs without the basis correction.", "The DFT code gives the quasiparticle levels and their correction for the basis, and our own scripts extrapolate them in k-points and interpolate them onto a denser mesh of k-points.", "The remaining notes are on the crystal's structure and ground state.", "The ground state's band edges weren't searched for again with spin–orbit coupling, so its gap with that may be too wide."]}, "run_times": {"this_property": ["G₀W₀@HSE06 quasiparticle energies with their ground state (28 atoms, 16 k-points, 1,156 bands, 100 eV screening cutoff): 2.1 min on 16 vCPUs (Intel Xeon).", "G₀W₀@HSE06 quasiparticle energies with their ground state (28 atoms, 32 k-points, 1,156 bands, 100 eV screening cutoff): 91 s on 60 vCPUs (Intel Xeon).", "r²SCAN single point with band energies, 3 runs (28 atoms, 54 k-points): from 16 s (bands at 2 k-points) to 75 s (bands at 9 k-points) on 4 vCPUs, summing to 2.0 min.", "G₀W₀@HSE06 quasiparticle energies without the basis correction, with their ground state (28 atoms, 32 k-points, 1,156 bands, 100 eV screening cutoff): 8.1 min on 4 vCPUs (Intel Xeon).", "G₀W₀@HSE06 quasiparticle energies with the basis correction, with their ground state (28 atoms, 32 k-points, 729 bands, 100 eV screening cutoff): 6.2 min on 4 vCPUs (Intel Xeon).", "r²SCAN+SOC single point with band energies, 2 runs (28 atoms, 54 k-points): 36 s (bands at 9 k-points) and 39 s (with a search for the band edges over many further k-points) on 16 vCPUs.", "Together these used 3.5 vCPU-hours."]}}